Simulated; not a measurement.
{"formula": "Ho3NSe3", "space_group": "C2/c", "property": "orbital make-up of the electronic states", "method": {"name": "r²SCAN, with Löwdin's projections of the states", "program": "our DFT code", "known_error": "In our tests on 61 crystals, our DFT code and VASP agreed within 0.05 eV on a centre and 1 point on a share nine times in ten, but another choice of orbitals often changes a share by 10 to 60% of itself, and typically moves a centre by 0.1 eV, or by 0.3 for an early metal's d and 0.7 for a metal's p."}, "notes": ["Our DFT code projects the states on free atoms' orbitals, made orthogonal by Löwdin's method, and our own script averages over energy, so counts and shares are approximate.", "A shell's centre is the mean energy of the middle 80% of its filled states, over all its element's atoms, and its marks are the means around their 10% and 90% points. Its count includes its share of the bonds, so a formally empty shell has one too.", "What a shell has below the lowest energy that is counted, as in the 2s bands of N, O and F, is left out, so its count can be short.", "Energies are from the valence-band top, and states are counted down to −12 eV. A shell may have gaps between its marks, so its centre is a mean and needn't be a level. Weight in a distant band can pull a mark far out, and the centre too.", "The shares of the highest filled and the lowest empty state are means over any states that are degenerate with them. Those within 0.3 eV can differ, since a flatter band nearby can outweigh that state.", "The rest of the states lies in shells that aren't named, such as most elements' outer s, or in no orbital, as between the atoms. Most metals' empty p shells aren't projected on, so their neighbours' counts and shares take in part of that weight.", "The d shell of Ho is wide enough to take in part of the neighbours' states, so its weight in the filled states can be too high.", "These states are calculated without spin–orbit coupling, which would split Se 4p.", "The remaining notes are on the crystal's structure and ground state.", "Ho is calculated as trivalent, with its 4f electrons held in the core, so their moment and levels are left out. Its PAW file is pslibrary's, regenerated with an added f projector that was set by agreement with VASP.", "The gap in r²SCAN is typically 20 to 30% too narrow, by our tests."], "caution": "The crystal's structure or ground state is in some doubt; see the notes after the results.", "structure": {"cell": {"a": 11.512, "b": 10.091, "c": 12.498, "beta": 112.93}, "sites": [["Ho", "8f", 0.0747, 0.1378, 0.1229], ["Ho", "8f", 0.1809, 0.159, 0.8828], ["Ho", "8f", 0.1807, 0.428, 0.3871], ["N", "8f", 0.2426, 0.1328, 0.0761], ["Se", "8f", 0.0722, 0.1451, 0.627], ["Se", "8f", 0.0802, 0.414, 0.1409], ["Se", "8f", 0.1739, 0.1327, 0.3721]], "relaxed_in": "r²SCAN", "starting_structure": "a calculated one from the Materials Project"}, "values": {"filled_shells": {"Ho 5d": {"electrons_per_atom": 1.6, "centre_eV": -2.28, "lower_mark_eV": -4.7, "upper_mark_eV": -1.1}, "N 2p": {"electrons_per_atom": 4.1, "centre_eV": -1.82, "lower_mark_eV": -3.0, "upper_mark_eV": -0.9}, "Se 4p": {"electrons_per_atom": 4.7, "centre_eV": -2.05, "lower_mark_eV": -3.5, "upper_mark_eV": -0.7}}, "shares_within_0.3_eV_of_the_valence_band_top_percent": {"Se 4p": 80, "N 2p": 9, "Ho 5d": 8, "the rest": 3}, "shares_within_0.3_eV_of_the_conduction_band_bottom_percent": {"Ho 5d": 85, "Se 4p": 7, "N 2p": 2, "the rest": 6}, "shares_of_the_highest_filled_state_percent": {"Se 4p": 85, "N 2p": 8, "Ho 5d": 4, "the rest": 2}, "shares_of_the_lowest_empty_state_percent": {"Ho 5d": 88, "Se 4p": 6, "N 2p": 1, "the rest": 5}}, "ground_state": {"method": "r²SCAN", "program": "our DFT code", "energy_above_hull_meV_per_atom": 0, "magnetic_order_without_4f_moments": "none"}, "notes_on_the_results": {"notes": ["The remaining notes are on the crystal's structure and ground state.", "Learned potentials relaxed some other structures of this formula and put them higher, and DFT didn't calculate them, so one may still be lower."]}, "run_times": {"this_property": ["Our DFT code, r²SCAN single point with density of states (28 atoms, 48 k-points, 320-point k-mesh for the density of states): 1.8 min on 16 vCPUs (AMD EPYC)."]}}